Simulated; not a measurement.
{"formula": "TlMnPdCl6", "space_group": "P1", "property": "effective masses", "method": {"name": "r²SCAN+U+rVV10 without spin–orbit coupling or phonons, as the bare bands' conductivity masses, averaged over each edge's carriers at 300 K", "program": "The DFT code and BoltzTraP2 26.3.1"}, "notes": ["A carrier's mass is the harmonic mean over directions.", "The distance to the next band is the least at one k-point, among the states within 0.1 eV of the edge.", "A density-of-states mass is that of one band with both spins which would hold as many carriers.", "Spin–orbit coupling on its heavy atoms can change the masses markedly.", "The moments are held in their order, which a real crystal may have lost at 300 K. Another order, even of nearly the same energy, can halve or double a heavy mass.", "These masses can depend strongly on the U, and with the same U two codes differed by a quarter in one of our tests. Real carriers in such a crystal may hop as small polarons, which are left out.", "Coordinates of k are in the reciprocal axes of the conventional cell.", "The remaining notes are on the crystal's structure and ground state.", "In our tests on five chlorides and bromides, the gap in r²SCAN with a U was up to 1.5 eV too narrow.", "r²SCAN+U+rVV10 can choose the wrong magnetic order, or give one to a crystal that really has none."], "caution": "Some of these results are doubtful; see the notes after them.", "structure": {"cell": {"a": 5.847, "b": 6.401, "c": 7.379, "alpha": 85.34, "beta": 63.08, "gamma": 79.05}, "sites": [["Tl", "1a", 0, 0, 0], ["Mn", "1a", 0.6917, 0.5746, 0.5705], ["Pd", "1a", 0.3181, 0.3269, 0.4435], ["Cl", "1a", -0.082, 0.2243, 0.6234], ["Cl", "1a", 0.2729, 0.4854, 0.7355], ["Cl", "1a", 0.3929, 0.1618, 0.1553], ["Cl", "1a", 0.6056, 0.7462, 0.8515], ["Cl", "1a", 0.7039, 0.4596, 0.2711], ["Cl", "1a", 1.0054, 0.76, 0.3768]], "relaxed_in": "r²SCAN+U+rVV10 (U = 1.7 eV on Mn)", "starting_structure": "a calculated one from the Alexandria database"}, "values": {"electron_mass_mₑ": 4.1, "electron_masses_by_direction_mₑ": {"at 6° from the normal to the ab plane": 1.8, "at 6° from a": 6.7, "at 7° from the normal to the ac plane": 40}, "electron_density_of_states_mass_mₑ": 4.1, "effective_density_of_conduction_states_at_300_K_per_cm3": 2.1e+20, "conduction_bottom_at": "zone-boundary point k = (0.5, 0.5, 0)", "distance_to_the_next_conduction_band_of_its_spin_eV": 1.17, "distance_to_the_conduction_bottom_of_the_other_spin_eV": 1.2, "hole_mass_mₑ": 3.9, "hole_masses_by_direction_mₑ": {"at 19° from [011]": 2.8, "at 4° from [1−10]": 3.4, "at 20° from [11−1]": 9.3}, "hole_density_of_states_mass_mₑ": 2.2, "effective_density_of_valence_states_at_300_K_per_cm3": 8.4e+19, "valence_top_at": "zone-boundary point k = (0.5, 0, 0.5)", "distance_to_the_next_valence_band_of_its_spin_eV": 0.1, "distance_to_the_valence_top_of_the_other_spin_eV": 0.11}, "ground_state": {"method": "r²SCAN+U+rVV10", "program": "dft", "energy_above_hull_meV_per_atom": 125, "magnetic_order": "ferromagnetic", "kind_of_order_is_decided_in_this_method": false}, "notes_on_the_results": {"notes": ["HSE06 puts the conduction bottom at zone-boundary point k = (0.5, 0, 0), so the electrons' masses may differ from these.", "The gap of these bands, 0.53 eV, is well under HSE06's, 1.60, but HSE06 can overstate the gaps of such compounds, so either may be the nearer.", "The real crystal may be a metal, without these band edges.", "The remaining notes are on the crystal's structure and ground state.", "The crystal's relaxation moved far from the starting structure.", "The magnetic order is undecided, since the lowest states are too close to rank with confidence.", "The gap depends on the order: in r²SCAN+U+rVV10 and on the same k-points, another state, with opposed spins and no net moment, has a gap that is 0.08 eV wider."], "on_the_method": {"known_error": "We have no test on magnets or on bands as narrow as its electrons' and holes', whose masses depend strongly on the functional and the U, and whose real carriers often hop as small polarons."}}, "run_times": {"this_property": ["r²SCAN+U+rVV10 single point with band energies, 6 runs (9 atoms, 192 k-points, spin-polarised): from 14 s (bands at 1 k-point) to 67 s (bands at 320 k-points) on 16 vCPUs, summing to 3.9 min.", "BoltzTraP2, band interpolation and Boltzmann transport (9 atoms, 8 bands, 453 irreducible k-points): 12 s on 4 vCPUs (AMD EPYC).", "Together these used 62 vCPU-minutes."]}}